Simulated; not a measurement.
{"formula": "Zr4Rh3Ge", "space_group": "Pm", "property": "orbital make-up of the electronic states", "method": {"name": "r²SCAN, with Löwdin's projections of the states", "program": "our DFT code", "known_error": "In our tests on 61 crystals, our DFT code and VASP agreed within 0.05 eV on a centre and 1 point on a share nine times in ten, but another choice of orbitals often changes a share by 10 to 60% of itself, and typically moves a centre by 0.1 eV, or by 0.3 for an early metal's d and 0.7 for a metal's p."}, "notes": ["Our DFT code projects the states on free atoms' orbitals, made orthogonal by Löwdin's method, and our own script averages over energy, so counts and shares are approximate.", "A shell's centre is the mean energy of the middle 80% of its filled states, over all its element's atoms, and its marks are the means around their 10% and 90% points. Its count includes its share of the bonds, so a formally empty shell has one too.", "Energies are from the Fermi level, and states are counted down to −12 eV, or −17 for Zr 4d, Ge 4s and Ge 4p. A shell may have gaps between its marks, so its centre is a mean and needn't be a level. Weight in a distant band can pull a mark far out, and the centre too.", "Densities of states are of both spins, and are converged to about 5%, except beside narrow peaks and in dips. Those at the Fermi level are averaged over about 0.1 eV, so beside a steep edge they take in its tail.", "The rest of the states lies in shells that aren't named, such as most elements' outer s, or in no orbital, as between the atoms. Most metals' empty p shells aren't projected on, so their neighbours' counts and shares take in part of that weight."], "structure": {"cell": {"a": 5.47, "b": 4.166, "c": 6.508, "beta": 89.97}, "sites": [["Zr", "1a", 0, 0, 0], ["Zr", "1a", 0.2352, 0, 0.5228], ["Zr", "1b", 0.4972, 0.5, 0.1579], ["Zr", "1b", 0.7124, 0.5, 0.6618], ["Rh", "1a", 0.5317, 0, 0.8895], ["Rh", "1a", 0.7129, 0, 0.3738], ["Rh", "1b", 0.1969, 0.5, 0.7861], ["Ge", "1b", 0.0117, 0.5, 0.295]], "relaxed_in": "r²SCAN", "starting_structure": "a calculated one from the Open Quantum Materials Database"}, "values": {"filled_shells": {"Zr 4d": {"electrons_per_atom": 2.9, "centre_eV": -2.4, "lower_mark_eV": -4.5, "upper_mark_eV": -0.3}, "Rh 4d": {"electrons_per_atom": 8.3, "centre_eV": -2.98, "lower_mark_eV": -4.2, "upper_mark_eV": -1.5}, "Ge 4s": {"electrons_per_atom": 1.4, "centre_eV": -9.18, "lower_mark_eV": -9.7, "upper_mark_eV": -4.7}, "Ge 4p": {"electrons_per_atom": 3.1, "centre_eV": -3.09, "lower_mark_eV": -4.9, "upper_mark_eV": -0.7}}, "states_at_the_fermi_level_per_eV_per_atom": 0.55, "mean_states_per_eV_per_atom_in_ranges_from_the_fermi_level": {"−1.5 to 0 eV": 0.71, "−0.3 to 0 eV": 0.78, "0 to 0.3 eV": 0.51, "0 to 1.5 eV": 0.76}, "shares_at_the_fermi_level_percent": {"Zr 4d": 65, "Rh 4d": 14, "Ge 4p": 5, "Ge 4s": 1, "the rest": 14}, "states_at_the_fermi_level_per_eV_per_atom_of_its_element": {"Zr 4d": 0.72, "Rh 4d": 0.21, "Ge 4s": 0.025, "Ge 4p": 0.23}}, "ground_state": {"method": "r²SCAN", "program": "our DFT code", "energy_above_hull_meV_per_atom": 68, "magnetic_order": "none"}, "notes_on_the_results": {"notes": ["Within 1.5 eV of the Fermi level the density of states, per eV and atom and averaged over about 0.1 eV, is highest (0.96) at +1.35 eV. Within 1.5 eV of the Fermi level it is lowest (0.48) at +0.15 eV."]}, "run_times": {"this_property": ["Our DFT code, r²SCAN single point with density of states (8 atoms, 378 k-points, 1,920-point k-mesh for the density of states): 58 s on 16 vCPUs (AMD EPYC)."]}}